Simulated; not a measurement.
{"formula": "PdPtS2", "space_group": "Pmmm", "property": "electric field gradients and quadrupole couplings", "method": {"name": "r²SCAN", "program": "dft", "known_error": "In our tests on 74 crystals, 83 quadrupole couplings of various elements lay typically 10% from the measured ones, and within 25% four times in five, though small ones can be far off."}, "notes": ["The gradients are for atoms at rest. Vzz is the tensor's principal value of largest size. A coupling is the size of eQVzz/h, for the isotope's tabulated quadrupole moment Q (Stone, IAEA, INDC(NDS)-0833, 2021).", "Spin–orbit coupling is left out, which can move the gradients at and beside Pt. In our tests it moved some heavy elements' by next to nothing, and Bi's in Bi₂Se₃ by over half.", "The remaining notes are on the crystal's structure and ground state.", "The ground state's two gaps alone don't show whether spin–orbit coupling has inverted the bands."], "caution": "Some of these results are doubtful; see the notes after them.", "structure": {"cell": {"a": 3.497, "b": 3.496, "c": 6.142}, "sites": [["Pd", "1a", 0, 0, 0], ["Pt", "1h", 0.5, 0.5, 0.5], ["S", "2s", 0.5, 0, 0.2523]], "relaxed_in": "r²SCAN", "starting_structure": "a calculated one from the Open Quantum Materials Database"}, "values": {"sites": {"Pd": {"Vzz_1e21_V_per_m2": null}, "Pt": {"Vzz_1e21_V_per_m2": null}, "S": {"Vzz_1e21_V_per_m2": -3.11, "asymmetry": 0.99, "isotope": "33S", "quadrupole_coupling_size_MHz": 5.21, "highest_NQR_line_MHz": 3.0}}}, "ground_state": {"method": "r²SCAN", "program": "dft", "energy_above_hull_meV_per_atom": 3, "magnetic_order": "none"}, "notes_on_the_results": {"notes": ["In 10²¹ V/m², Vzz comes out as −3.02 (asymmetry 0.56) at Pd and +10.1 (asymmetry 0.97) at Pt. That isn't given as a value, since it's what is left of large parts that cancel, on which our codes have disagreed.", "By Löwdin's projections, S's p orbital along the axis of Vzz holds 1.55 electrons, and the two across it 1.46 each on average. These counts move charge from anions to cations, so they compare only between sites with like neighbours, and to about 0.03 electron. In our tests an imbalance of under 0.2 electron followed the gradient poorly.", "Where the asymmetry is near 1, Vzz's sign and axis say little.", "The remaining notes are on the crystal's structure and ground state.", "In r²SCAN, a gap as narrow as this crystal's is often half the real one, or less."]}, "run_times": {"this_property": ["r²SCAN single point with electric field gradients (4 atoms, 486 k-points): 7 s on 4 vCPUs (AMD EPYC).", "r²SCAN single point (4 atoms, 486 k-points): 8 s on 4 vCPUs (AMD EPYC).", "Together these used 60 vCPU-seconds."]}}